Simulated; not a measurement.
{"material": "Mo(110) on CoSi(110) (FeSi structure)", "family": "metal films on silicides and a germanide", "design": {"metal": "Mo(110)", "substrate": "CoSi(110)"}, "interface": "Mo(110) on CoSi(110) (FeSi structure)", "metal_structure": "bcc", "model": "A clean film on a clean face, at 0 K. It is strained to a common cell with at least six of its atoms to a layer, and never to a smaller one or a multiple of that, even where the two lattices match, so it usually meets the face at many different sites. The work of adhesion is the work to part them, or twice the metal's surface energy if that is less. The contact angle follows from it by the Young–Dupré equation.", "method": "r²SCAN+rVV10 with PAW at 450 eV, in the DFT code. The learned potential PET-MAD searched for the face's reconstruction and the film's placing, and DFT relaxed the lowest that it found, with the ceramic's lower half held and the film's outer layers rigid. There is no dipole correction. Each material's crystal and surface energy, and an insulator's band edges, were calculated once beforehand, and aren't among this design's timed runs.", "check_against_measurements": {"summary": "No measurement of wetting was found for these crystals, so the values are unchecked. On insulating oxides and halides, the same method's changes were 0.73 J/m² off, against 0.84 for predicting none.", "properties": {}}, "work_of_adhesion_J_per_m2": 4.24, "work_to_part_J_per_m2": 4.24, "work_to_part_before_sides_relax_J_per_m2": 4.81, "work_to_part_by_PET_MAD_J_per_m2": 3.73, "contact_angle_degrees": 75, "metal_surface_energy_J_per_m2": 3.37, "ceramic_surface_energy_mean_of_both_faces_J_per_m2": 2.45, "first_layer_above_highest_ceramic_atom_angstrom": 1.78, "first_layer_to_nearest_ceramic_atom": {"Mo–Si": {"least_angstrom": 2.31, "mean_angstrom": 2.56}, "Mo–Co": {"least_angstrom": 2.6, "mean_angstrom": 2.83}}, "in_the_top_angstrom_of_a_cell_of_the_bare_face": "2 Si and 1 Co", "area_angstrom2": 81.2, "film_principal_strains": [-0.0157, -0.0157], "angle_as_laid_between_film_shortest_in_plane_bond_and_face_shortest_repeat_degrees": 35.3, "k_mesh": [4, 3, 1], "crystals": ["CoSi is indexed in P213, with a = 4.376 Å, as DFT relaxed it. It started from the Crystallography Open Database's entry 1010036, which PET-MAD relaxed first."], "structure_relaxed_by_PET_MAD": {"cell_angstrom": [[-6.188, 4.376, 0.0], [-6.188, -8.751, 0.0], [0.0, 0.0, 28.246]], "elements": ["Si", "Si", "Si", "Co", "Co", "Co", "Si", "Si", "Si", "Co", "Co", "Co", "Co", "Co", "Co", "Co", "Co", "Co", "Si", "Si", "Si", "Si", "Si", "Si", "Si", "Si", "Si", "Co", "Co", "Co", "Si", "Si", "Si", "Co", "Co", "Co", "Co", "Co", "Co", "Co", "Co", "Co", "Si", "Si", "Si", "Si", "Si", "Si", "Si", "Si", "Si", "Co", "Co", "Co", "Si", "Si", "Si", "Co", "Co", "Co", "Co", "Co", "Co", "Co", "Co", "Co", "Si", "Si", "Si", "Si", "Si", "Si", "Mo", "Mo", "Mo", "Mo", "Mo", "Mo", "Mo", "Mo", "Mo", "Mo", "Mo", "Mo", "Mo", "Mo", "Mo", "Mo", "Mo", "Mo", "Mo", "Mo", "Mo", "Mo", "Mo", "Mo", "Mo", "Mo", "Mo", "Mo", "Mo", "Mo", "Mo", "Mo", "Mo", "Mo", "Mo", "Mo", "Mo", "Mo", "Mo", "Mo", "Mo", "Mo", "Mo", "Mo", "Mo", "Mo", "Mo", "Mo"], "positions_angstrom": [[-9.147, -1.719, 5.5], [-9.147, -6.095, 5.5], [-2.959, -1.719, 5.5], [-8.607, -3.887, 6.094], [-2.418, 0.489, 6.094], [-8.607, 0.489, 6.094], [-6.723, -2.634, 6.042], [-6.723, -7.01, 6.042], [-6.723, 1.741, 6.042], [-6.255, -0.49, 6.728], [-6.255, -4.866, 6.728], [-6.255, 3.885, 6.728], [-10.795, -2.628, 6.892], [-4.607, 1.748, 6.892], [-4.607, -2.628, 6.892], [-8.393, -1.712, 7.656], [-8.393, -6.088, 7.656], [-2.205, -1.712, 7.656], [-4.101, -4.767, 7.426], [-10.289, -4.767, 7.426], [-4.101, -0.392, 7.426], [-7.729, -3.953, 8.167], [-1.541, 0.422, 8.167], [-7.729, 0.422, 8.167], [-6.16, -1.776, 8.536], [-6.16, -6.151, 8.536], [-6.16, 2.6, 8.536], [-11.71, -3.904, 9.136], [-5.522, 0.472, 9.136], [-5.522, -3.904, 9.136], [-9.87, -2.592, 9.112], [-3.682, 1.784, 9.112], [-3.682, -2.592, 9.112], [-9.282, -0.456, 9.768], [-9.282, -4.831, 9.768], [-3.094, -0.456, 9.768], [-7.734, -2.653, 10.04], [-7.727, -7.011, 10.036], [-7.732, 1.742, 10.006], [-5.296, -6.1, 10.703], [-5.283, 2.69, 10.645], [-5.298, -1.736, 10.644], [-7.159, -0.416, 10.633], [-7.151, -4.784, 10.696], [-0.956, -0.38, 10.665], [-10.833, -3.934, 11.297], [-4.637, 0.418, 11.23], [-4.662, -3.968, 11.278], [-9.283, -1.74, 11.711], [-9.275, -6.136, 11.666], [-3.137, -1.782, 11.597], [-8.648, -3.907, 12.196], [-2.436, 0.473, 12.173], [-8.621, 0.466, 12.148], [-6.76, -2.573, 12.286], [-6.742, -6.963, 12.362], [-6.76, 1.833, 12.126], [-6.147, -0.458, 12.75], [-6.198, -4.83, 12.92], [-6.176, 3.895, 12.877], [-10.81, -2.625, 13.203], [-4.662, 1.743, 13.05], [-4.643, -2.642, 13.09], [-8.286, -1.531, 13.853], [-8.432, -6.159, 13.863], [-2.291, -1.799, 13.669], [-4.083, -4.728, 13.867], [-10.308, -4.835, 13.848], [-4.163, -0.342, 13.797], [-7.737, -3.875, 14.214], [-1.558, 0.23, 14.229], [-7.358, 0.688, 14.1], [-11.686, -3.974, 15.888], [-9.128, -4.752, 16.145], [-12.715, -1.072, 15.893], [-13.217, -6.143, 15.953], [-10.617, -6.912, 15.772], [-14.308, -3.13, 16.275], [-14.907, -8.384, 16.053], [-12.171, -9.139, 15.886], [-15.777, -5.455, 16.047], [-10.15, -1.86, 15.965], [-13.764, -11.237, 16.194], [-17.397, -7.651, 15.885], [-12.189, -2.509, 18.245], [-9.675, -3.219, 18.281], [-7.027, -3.98, 18.264], [-13.727, -4.73, 18.271], [-11.193, -5.434, 18.216], [-8.619, -6.131, 18.332], [-15.318, -6.879, 18.257], [-12.701, -7.62, 18.157], [-10.184, -8.339, 18.248], [-16.88, -9.078, 18.208], [-14.276, -9.787, 18.279], [-11.672, -10.523, 18.243], [-11.699, -3.969, 20.523], [-9.121, -4.698, 20.523], [-12.731, -1.052, 20.523], [-13.246, -6.156, 20.523], [-10.668, -6.886, 20.523], [-14.278, -3.239, 20.523], [-14.793, -8.344, 20.523], [-12.215, -9.074, 20.523], [-15.825, -5.427, 20.523], [-10.152, -1.781, 20.523], [-13.762, -11.261, 20.523], [-17.372, -7.615, 20.523], [-12.215, -2.51, 22.746], [-9.637, -3.239, 22.746], [-7.058, -3.969, 22.746], [-13.762, -4.698, 22.746], [-11.184, -5.427, 22.746], [-8.605, -6.156, 22.746], [-15.309, -6.886, 22.746], [-12.731, -7.615, 22.746], [-10.152, -8.344, 22.746], [-16.856, -9.074, 22.746], [-14.278, -9.803, 22.746], [-11.699, -10.532, 22.746]]}, "structure_relaxed_by_DFT": {"cell_angstrom": [[-6.188, 4.376, 0.0], [-6.188, -8.751, 0.0], [0.0, 0.0, 28.246]], "elements": ["Si", "Si", "Si", "Co", "Co", "Co", "Si", "Si", "Si", "Co", "Co", "Co", "Co", "Co", "Co", "Co", "Co", "Co", "Si", "Si", "Si", "Si", "Si", "Si", "Si", "Si", "Si", "Co", "Co", "Co", "Si", "Si", "Si", "Co", "Co", "Co", "Co", "Co", "Co", "Co", "Co", "Co", "Si", "Si", "Si", "Si", "Si", "Si", "Si", "Si", "Si", "Co", "Co", "Co", "Si", "Si", "Si", "Co", "Co", "Co", "Co", "Co", "Co", "Co", "Co", "Co", "Si", "Si", "Si", "Si", "Si", "Si", "Mo", "Mo", "Mo", "Mo", "Mo", "Mo", "Mo", "Mo", "Mo", "Mo", "Mo", "Mo", "Mo", "Mo", "Mo", "Mo", "Mo", "Mo", "Mo", "Mo", "Mo", "Mo", "Mo", "Mo", "Mo", "Mo", "Mo", "Mo", "Mo", "Mo", "Mo", "Mo", "Mo", "Mo", "Mo", "Mo", "Mo", "Mo", "Mo", "Mo", "Mo", "Mo", "Mo", "Mo", "Mo", "Mo", "Mo", "Mo"], "positions_angstrom": [[-9.147, -1.719, 5.5], [-9.147, -6.095, 5.5], [-2.959, -1.719, 5.5], [-8.607, -3.887, 6.094], [-2.418, 0.489, 6.094], [-8.607, 0.489, 6.094], [-6.723, -2.634, 6.042], [-6.723, -7.01, 6.042], [-6.723, 1.741, 6.042], [-6.255, -0.49, 6.728], [-6.255, -4.866, 6.728], [-6.255, 3.885, 6.728], [-10.795, -2.628, 6.892], [-4.607, 1.748, 6.892], [-4.607, -2.628, 6.892], [-8.393, -1.712, 7.656], [-8.393, -6.088, 7.656], [-2.205, -1.712, 7.656], [-4.101, -4.767, 7.426], [-10.289, -4.767, 7.426], [-4.101, -0.392, 7.426], [-7.729, -3.953, 8.167], [-1.541, 0.422, 8.167], [-7.729, 0.422, 8.167], [-6.16, -1.776, 8.536], [-6.16, -6.151, 8.536], [-6.16, 2.6, 8.536], [-11.71, -3.904, 9.136], [-5.522, 0.472, 9.136], [-5.522, -3.904, 9.136], [-9.87, -2.592, 9.112], [-3.682, 1.784, 9.112], [-3.682, -2.592, 9.112], [-9.282, -0.456, 9.768], [-9.282, -4.831, 9.768], [-3.094, -0.456, 9.768], [-7.739, -2.646, 10.049], [-7.728, -7.003, 10.05], [-7.739, 1.753, 10.02], [-5.3, -6.104, 10.701], [-5.276, 2.69, 10.649], [-5.305, -1.731, 10.646], [-7.164, -0.41, 10.628], [-7.156, -4.781, 10.688], [-0.96, -0.376, 10.663], [-10.834, -3.93, 11.295], [-4.642, 0.422, 11.23], [-4.668, -3.972, 11.267], [-9.296, -1.752, 11.7], [-9.287, -6.145, 11.664], [-3.146, -1.784, 11.605], [-8.663, -3.921, 12.185], [-2.451, 0.465, 12.179], [-8.626, 0.465, 12.151], [-6.773, -2.575, 12.272], [-6.744, -6.968, 12.353], [-6.755, 1.83, 12.13], [-6.147, -0.463, 12.765], [-6.208, -4.836, 12.911], [-6.163, 3.891, 12.872], [-10.817, -2.622, 13.221], [-4.666, 1.723, 13.079], [-4.658, -2.672, 13.078], [-8.303, -1.53, 13.832], [-8.431, -6.135, 13.843], [-2.327, -1.814, 13.705], [-4.104, -4.729, 13.868], [-10.306, -4.83, 13.848], [-4.168, -0.37, 13.792], [-7.757, -3.874, 14.195], [-1.56, 0.218, 14.208], [-7.392, 0.667, 14.092], [-11.68, -3.958, 15.894], [-9.109, -4.776, 16.146], [-12.66, -1.053, 15.851], [-13.189, -6.132, 15.936], [-10.602, -6.912, 15.768], [-14.279, -3.105, 16.235], [-14.888, -8.377, 16.063], [-12.16, -9.124, 15.887], [-15.751, -5.456, 16.059], [-10.124, -1.864, 15.952], [-13.746, -11.206, 16.148], [-17.382, -7.608, 15.863], [-12.181, -2.51, 18.227], [-9.635, -3.212, 18.26], [-7.01, -3.978, 18.24], [-13.718, -4.722, 18.259], [-11.172, -5.426, 18.211], [-8.591, -6.129, 18.314], [-15.288, -6.874, 18.244], [-12.687, -7.617, 18.16], [-10.148, -8.328, 18.23], [-16.859, -9.073, 18.195], [-14.256, -9.79, 18.263], [-11.663, -10.522, 18.224], [-11.676, -3.964, 20.487], [-9.098, -4.693, 20.487], [-12.708, -1.047, 20.487], [-13.223, -6.152, 20.487], [-10.645, -6.881, 20.487], [-14.254, -3.235, 20.487], [-14.77, -8.34, 20.487], [-12.192, -9.069, 20.487], [-15.802, -5.423, 20.487], [-10.129, -1.776, 20.487], [-13.739, -11.257, 20.487], [-17.349, -7.61, 20.487], [-12.192, -2.506, 22.71], [-9.613, -3.235, 22.71], [-7.035, -3.964, 22.71], [-13.739, -4.693, 22.71], [-11.16, -5.423, 22.71], [-8.582, -6.152, 22.71], [-15.286, -6.881, 22.71], [-12.708, -7.61, 22.71], [-10.129, -8.34, 22.71], [-16.833, -9.069, 22.71], [-14.254, -9.798, 22.71], [-11.676, -10.528, 22.71]]}, "run_times": ["search of a film's placings with PET-MAD (120 atoms): 62 s on 16 vCPUs (Intel Xeon).", "r²SCAN+rVV10 relaxation of a slab, 5 runs (48 to 120 atoms): 39 to 444 s each on 16 vCPUs (AMD EPYC)."]}